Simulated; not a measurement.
{"step": "NiCp(NO)* → Ni(NO)* + (Cp)*", "covered_by": "Al*, 12 in the cell, or 12.8 a nm²", "abbreviations": {"Cp": "cyclopentadienyl, C5H5"}, "face": "NiAl(110)", "about": "Part of a network of reactions for the thermal atomic layer deposition of NiAl on itself. The slab was cut from the crystal at rev-vdW-DF2's lattice (a = 2.881 Å), and is 6.2 Å thick, with its lowest 50% of atoms held and Al and Ni outermost. In rev-vdW-DF2 it had the lowest surface energy of 8 endings of 5 low-index faces that aren't polar, each in its smallest cell, at chemical potentials midway between those of the film's equilibria with its two neighbouring solids. In rev-vdW-DF2's tests of this slab with Cl, CO and an adatom, a finer k-mesh than the energies' moved an energy of adsorption by up to 0.02 eV (1.2%), a wider cell (where the site was the same) by 0.01 eV (1.1%), and more held layers by 0.04 eV (2.9%), where the percentages are of those energies' mean size.", "method": "Plane-wave PAW DFT in our DFT code. rev-vdW-DF2 made the structures and vibrations, from starts that learned potentials proposed, and r²SCAN+rVV10, optB88-vdW and RPBE are single points on those structures. optB88-vdW is close kin to rev-vdW-DF2, so their agreement shows little. RPBE has no dispersion, so it binds large fragments too weakly, to the slab and to each other. A star marks what is adsorbed. Energies are electronic, with no zero-point energy unless they say so. PET-MAD ran with D3 dispersion. The slab is Al32Ni32, with its lowest 32 atoms held, in a cell of 0.94 nm² by 25 Å, with a dipole correction. Its k-mesh is 2×2 shifted for structures and 3×3 for energies, which are extrapolated from a Gaussian smearing of 0.2 eV. Each energy had a search for lower electronic states. rev-vdW-DF2's also tested for a magnet, and the other methods have spin only where it found one. In a bond or a structure the slab's atoms are marked (s) and the layer's (l), and z is from the slab's highest atom under the layer alone. Atoms count as bonded within 1.22 times the sum of their covalent radii plus 0.1 Å, and hollows of different stacking aren't told apart. Wavenumbers are with the slab held still, so by the reduced mass the stretch of a bond to one of its atoms is too low, by up to about half where that atom is much the lighter. The layer is held still too, so the stretch of a heavy atom's bond to one of its light atoms can be several times too low. The layer serves as the surface. Its atoms stay near their places in the lowest arrangement found in which all touch the slab, and none of the slab's moves by over about 1.8 Å. Each energy is taken against that layer alone. Whatever the equation names is added to the whole layer. Whether such a layer would form, or last at a process's temperature, isn't tested here. Each reactant and product is at its lowest found, in a cell of its own with the whole layer.", "the_layer_alone_in_rev-vdW-DF2": {"copies_by_their_bonds": {"Al to 2 Al and 2 Ni": 8, "Al to 2 Al": 4}, "contacts_of_bonding_length_between_copies": {"Al–Al": 24}}, "search": "The learned potential PET-MAD began 32 scans, and refined the lowest. DFT tried 1 of its lowest paths, and a lower one may exist. Moves between sites are taken to be faster than the step.", "known_errors": ["Against 15 barriers of small molecules on Ru, Rh, Ir and NiAl, derived from measurements (three are those of functionals that match molecular beams, one of them RPBE), the mean absolute error was 0.41 eV (46% of the mean size) in rev-vdW-DF2, 0.50 (55%) in r²SCAN+rVV10, 0.35 (39%) in optB88-vdW and 0.16 (18%) in RPBE. On average rev-vdW-DF2 put the 7 from the gas 0.56 eV (77%) too low, the 5 splittings on the surface 0.29 eV (31%) too low and the 3 recombinations 0.28 eV (22%) too high. In rev-vdW-DF2, 29 differences between them of over 0.2 eV (0.87 on average) were 58% off, and 86% had the right sign. So rev-vdW-DF2 missed our pass mark (0.2 eV and 25%, with differences under 50% off and 85% right in sign). RPBE met it. Trends between faces are barely tested. No measured case had a halogen, a precursor or a large ligand, or was on Mo or a silicide.", "In all 26 whole reactions that were checked against tabulated enthalpies (of metal halides, carbonyls and RuO₄), all four methods put the way from the gaseous precursor to the film too far uphill, by a mean 1.6 to 1.9 eV a molecule (47% to 57% of the mean size). Their spread doesn't show this error, and how it's shared among the steps is unknown.", "That check is of clean faces. Among spectators only two values were checked, water's binding among O on Ru and CO's barrier to burning among O on Rh (with 0.44 of a layer, against the measured 0.5), and the mean absolute error was 0.18 eV (20% of the mean size) in rev-vdW-DF2, 0.33 (37%) in r²SCAN+rVV10, 0.18 (21%) in optB88-vdW and 0.27 (30%) in RPBE. These are too few for a pass.", "A lower arrangement may exist. A fragment that is no step's reactant has seldom had such a start.", "Of 161 random states and tops on covered faces, a search twice as long from another seed found one lower by over 0.1 eV for 29 (18%), by 1.12 eV at most, and only a higher one for 25. It found one for 1 of the 2 that had none.", "In 14 random cases with no spin in the narrower cells, VASP's r²SCAN+rVV10 gave the saddles' heights over their two ends within 0.008 eV of this program's on average (1.0% of their mean size), and 0.04 eV at worst."], "outcome": "The top is a saddle that was converged on DFT's forces, with a negative curvature along its mode. DFT relaxations from its two sides gave the structures before and after it. Those could stop at 0.05 eV/Å, so either may be a shelf and no true minimum.", "top_above_the_reactants_eV": {"covered": {"rev-vdW-DF2": 0.01, "r²SCAN+rVV10": 0.02, "optB88-vdW": 0.01, "RPBE": -0.03, "range": "0.05 eV, of values near zero (0.01 eV without RPBE)"}, "clean": {"rev-vdW-DF2": 1.62, "r²SCAN+rVV10": 1.82, "optB88-vdW": 1.64, "RPBE": 1.98}}, "top_above_the_free_molecule_eV": {"covered": {"rev-vdW-DF2": -3.28, "r²SCAN+rVV10": -3.43, "optB88-vdW": -3.57, "RPBE": -1.8, "range": "1.77 eV, 59% of their mean size (0.29 eV without RPBE)", "signs": "agree"}, "clean": {"rev-vdW-DF2": -0.48, "r²SCAN+rVV10": -0.69, "optB88-vdW": -0.59, "RPBE": 1.4}}, "rise_of_the_top_from_the_clean_face_eV": {"rev-vdW-DF2": -2.8, "r²SCAN+rVV10": -2.74, "optB88-vdW": -2.98, "RPBE": -3.21, "range": "0.47 eV, 16% of their mean size (0.24 eV without RPBE)", "signs": "agree"}, "rates": {"about": "By transition-state theory, at kT/h over the highest in free energy of the top and the two sides, with no tunnelling, diffusion or count of equivalent paths. Where two fragments meet, a constant is per site, and is to be multiplied by both coverages. The adsorbate's atoms vibrate harmonically on a rigid slab, with imaginary modes and those under 50 cm⁻¹ raised to that, which understates the entropy of what is loosely bound. They leave out the layer's own vibrations and the entropy of its arrangements. The products apart have no energy here, so no rise to them is counted.", "°C": [200, 300, 400], "forward": {"rev-vdW-DF2_zero_point_change_to_the_top_eV": -0.01, "rev-vdW-DF2_prefactor_over_the_top_at_300_°C_per_s": "4.5e+12", "log10_rate_constant_per_s": {"rev-vdW-DF2": [12.6, 12.6, 12.6], "r²SCAN+rVV10": [12.5, 12.5, 12.6], "optB88-vdW": [12.6, 12.7, 12.7], "RPBE": [13.0, 13.0, 13.0], "range": [0.5, 0.5, 0.4], "range_without_RPBE": [0.1, 0.2, 0.1]}}, "from_the_gas": {"about": "Of an ideal gas that is trapped at every collision, and then either leaves or takes this step, on 15 sites a nm².", "collisions_per_site_and_s_at_10_Pa": [6500.0, 5900.0, 5500.0], "log10_chance_per_collision": {"rev-vdW-DF2": [0.0, 0.0, 0.0], "r²SCAN+rVV10": [0.0, 0.0, 0.0], "optB88-vdW": [0.0, 0.0, 0.0], "RPBE": [0.0, 0.0, 0.0], "range": [0.0, 0.0, 0.0], "range_without_RPBE": [0.0, 0.0, 0.0]}}}, "in_rev-vdW-DF2": {"apart": {"NiCp(NO)*": "Ni to 6 Al; C to 1 Al; N to 3 Al; O to 1 Al", "(Cp)*": "C to 1 Al (×5)"}, "along_the_path": {"before": {"eV_against_the_top_on_the_structures_mesh": -0.02, "parting_Ni1–C6_Å": 2.29, "bonded": "Ni to 6 Al; C to 1 Al; N to 3 Al; O to 1 Al"}, "top": {"eV_against_the_top_on_the_structures_mesh": 0.0, "parting_Ni1–C6_Å": 2.67, "bonded": "Ni to 6 Al; C to 1 Al; N to 3 Al; O to 1 Al"}, "after": {"eV_against_the_top_on_the_structures_mesh": -0.19, "parting_Ni1–C6_Å": 3.88, "bonded": "Ni to 7 Al; C to 1 Al (×5); N to 3 Al; O to 1 Al"}}, "at_the_top": {"bonds_to_the_slab_Å": {"Ni1–Al(l)": [2.39, 2.42, 2.45, 2.57, 2.57], "Ni1–Al(s)": [2.61], "C8–Al(l)": [2.12], "N12–Al(l)": [1.96, 1.96, 2.0], "O13–Al(l)": [1.78]}, "own_bonds_Å": {"C2–C4": 1.42, "C4–C6": 1.41, "C6–C8": 1.46, "C2–C10": 1.4, "C8–C10": 1.44, "Ni1–N12": 2.03, "N12–O13": 1.54}, "bader_charge_e": -4.33, "bader_charges_e": {"Ni1": -1.34, "C2": -0.06, "C4": -0.06, "C6": -0.12, "C8": -0.47, "C10": -0.09, "N12": -1.49, "O13": -0.92}, "work_function_eV": {"the_layer_alone": 4.4, "with_it": 4.55}, "wavenumbers_cm-1": "35i 48 53 78 111 156 160 168 190 262 280 419 515 525 581 595 696 736 743 761 810 816 847 885 967 988 1038 1050 1100 1232 1302 1339 1403 1433 3078 3106 3123 3127 3138", "structure_Å": "Ni1 0.00 0.00 2.50; C2 2.55 -0.04 5.46; H3 3.45 -0.64 5.59; C4 1.25 -0.55 5.22; H5 0.96 -1.60 5.17; C6 0.35 0.53 5.09; H7 -0.73 0.45 5.07; C8 1.12 1.75 5.24; H9 0.69 2.71 5.55; C10 2.48 1.35 5.49; H11 3.31 2.04 5.68; N12 -1.18 -1.62 2.84; O13 -1.50 -2.03 4.29; Al(s) 0.54 0.84 0.08; Al(l) -2.50 -0.42 2.04; Al(l) 2.31 -0.34 1.97; Al(l) 1.34 1.95 3.15; Al(l) 0.37 -2.50 2.03; Al(l) -1.17 2.05 1.96; Al(l) -2.33 -3.21 3.23"}}, "notes": ["NiCp(NO)* is bound differently on the clean face (Ni to 1 Al and 2 Ni; N to 2 Al and 1 Ni; O to 1 Al), so the two faces' values are of unlike states.", "Where a top lies below the reactants or the products, the barrier is only the rise to the higher of those."], "doubts": ["Some of these results are doubtful; see the notes after them."], "notes_on_the_results": {"doubts": ["NiCp(NO)* moves an atom of the slab or the layer by 0.89 Å, so it doesn't simply lie on the face as that was cut.", "(Cp)* moves an atom of the slab or the layer by 1.09 Å, so it doesn't simply lie on the face as that was cut.", "The top moves an atom of the slab or the layer by 0.92 Å, so it doesn't simply lie on the face as that was cut."]}, "run_times": ["a search for a fragment's layers with the learned potential PET-MAD (84 atoms): 852 s on 16 vCPUs (AMD EPYC).", "anneals by molecular dynamics, and relaxations with a learned potential, and not DFT (76 atoms): 113 s on one shared H100.", "relaxations with a learned potential, and not DFT (76 atoms): 1 s on one shared H100.", "rev-vdW-DF2 relaxation of a slab in our DFT code, 5 runs (76 atoms): 21 to 61 s each on 16 vCPUs (AMD EPYC).", "rev-vdW-DF2 single point on a slab in our DFT code, with a search for lower electronic states, 4 runs (76 to 89 atoms): 26 to 440 s each on 16 vCPUs (AMD EPYC, Intel Xeon).", "a search for a fragment's poses with the learned potential PET-MAD (89 atoms): 1,740 s on 16 vCPUs (AMD EPYC).", "a search for a step's saddles with the learned potential PET-MAD (89 atoms): 1,249 s on 16 vCPUs (Intel Xeon).", "rev-vdW-DF2 search for a saddle and its ends in our DFT code, with the learned potential PET-MAD choosing the steps (89 atoms): 436 s on 16 vCPUs (Intel Xeon).", "r²SCAN+rVV10 single point on a slab in our DFT code, with a search for lower electronic states, 2 runs (76 to 89 atoms): 98 to 108 s each on 16 vCPUs (AMD EPYC).", "optB88-vdW single point on a slab in our DFT code, with a search for lower electronic states, 2 runs (76 to 89 atoms): 40 to 43 s each on 16 vCPUs (AMD EPYC, Intel Xeon).", "RPBE single point on a slab in our DFT code, with a search for lower electronic states, 2 runs (76 to 89 atoms): 23 to 32 s each on 16 vCPUs (AMD EPYC).", "rev-vdW-DF2 force constants of an adsorbate by finite differences in our DFT code, 3 runs (89 atoms): 277 to 377 s each on 16 vCPUs (AMD EPYC)."]}